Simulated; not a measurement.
{"formula": "SrIrSiN", "space_group": "P4/nmm", "property": "electric field gradients and quadrupole couplings", "method": {"name": "r²SCAN", "program": "dft", "known_error": "These runs use's own PAW data, which differ from the ground state's."}, "notes": ["The gradients are for atoms at rest. Vzz is the tensor's principal value of largest size. A coupling is the size of eQVzz/h, for the isotope's tabulated quadrupole moment Q (Stone, IAEA, INDC(NDS)-0833, 2021).", "Spin–orbit coupling is left out, which can move the gradients at and beside Ir. In our tests it moved some heavy elements' by next to nothing, and Bi's in Bi₂Se₃ by over half."], "caution": "Some of these results are doubtful; see the notes after them.", "values": {"sites": {"Sr": {"Vzz_1e21_V_per_m2": -1.71, "asymmetry": 0.0, "isotope": "87Sr", "quadrupole_coupling_size_MHz": 12.6, "highest_NQR_line_MHz": 2.1}, "Ir": {"Vzz_1e21_V_per_m2": 32.3, "asymmetry": 0.0, "Vzz_axis": "along c", "isotope": "191Ir", "quadrupole_coupling_size_MHz": 637, "highest_NQR_line_MHz": 319}, "Si": {"Vzz_1e21_V_per_m2": -4.91, "asymmetry": 0.0}, "N": {"Vzz_1e21_V_per_m2": -0.27, "asymmetry": 0.0, "isotope": "14N", "quadrupole_coupling_size_MHz": 0.135, "highest_NQR_line_MHz": 0.101}}}, "structure": {"origin_choice": 2, "cell": {"a": 3.999, "c": 8.479}, "sites": [["Sr", "2c", 0.25, 0.25, 0.3511], ["Ir", "2a", 0.75, 0.25, 0], ["Si", "2c", 0.25, 0.25, 0.8494], ["N", "2c", 0.25, 0.25, 0.6509]], "relaxed_in": "r²SCAN", "starting_structure": "a guess, made by putting other elements into another crystal's structure, and relaxing or resizing it with learned potentials"}, "ground_state": {"method": "r²SCAN", "program": "dft", "energy_above_hull_meV_per_atom": 0, "magnetic_order": "none"}, "notes_on_the_results": {"notes": ["By Löwdin's projections in the DFT code, Ir's d orbitals hold 8.16 electrons, and dxy + dx²−y² − (dxz + dyz)/2 − dz² is −0.19, with z along the axis of Vzz. These counts move charge from anions to cations, so they compare only between sites with like neighbours, and to about 0.03 electron. A positive imbalance makes Vzz more positive, but uneven p orbitals, which aren't counted, often outweigh it.", "The gradient at Ir is less sure than the known error says.", "At Sr, Si and N, a coarser mesh of k-points may change the gradient by up to a quarter, or by 0.04 × 10²¹ V/m² where it is small."]}, "run_times": {"this_property": ["r²SCAN single point with electric field gradients (8 atoms, 2,890 k-points): 79 s on 4 vCPUs (Intel Xeon).", "r²SCAN single point with electric field gradients on a coarser k-mesh as a check (8 atoms, 1,280 k-points): 21 s on 4 vCPUs (Intel Xeon).", "r²SCAN single point (8 atoms, 648 k-points): 14 s on 4 vCPUs (AMD EPYC).", "Together these used 7.6 vCPU-minutes."]}}